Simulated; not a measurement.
{"formula": "K6GaAs3", "space_group": "P2_1/m", "property": "relaxed structure and formation energy", "method": {"name": "r²SCAN+rVV10", "program": "dft"}, "notes": ["A learned potential took the relaxation's first steps, and DFT finished it. No distortion of lower symmetry was looked for, except any that an order of spins or orbitals brings, so the crystal may be unstable against one.", "The hull is built from a list of measured and predicted phases of these elements, in the same method. Most of those were relaxed by a learned potential and then loosely by DFT, which in a few left the potential's cell as it was.", "A label such as K1 counts that element's sites, in the structure's order.", "The formation energy is relative to bcc K, α-Ga and grey As.", "Our list of phases has no other structure of this formula, so none was compared."], "caution": "Some of these results are doubtful; see the notes after them.", "values": {"formation_energy_eV_per_atom": -0.585, "energy_above_hull_meV_per_atom": 0, "cohesive_energy_eV_per_atom": 2.36, "band_gap_eV": 0.73, "gap_is_direct": false, "least_direct_gap_eV": 0.82, "density_g_per_cm3": 2.89, "volume_Å3_per_atom": 30.4, "magnetic_order": "none", "dimensions_of_bonding": 3, "is_polar": false, "nearest_neighbours_Å": {"Ga–As": 2.39, "K–K": 3.22, "K–As": 3.29}, "neighbours": {"K1": "5 K at 3.32 to 3.94 Å, 6 As at 3.46 to 3.94 Å and 2 Ga at 3.74 Å [distorted KAs₆ trigonal prism]", "K2": "5 K at 3.22 to 3.74 Å, 6 As at 3.49 to 3.92 Å and 2 Ga at 3.80 Å", "K3": "4 As (1 at 3.31, 2 at 3.32 and 1 at 3.41 Å) and 6 K at 3.53 to 3.89 Å [KAs₄ tetrahedron, angles 100 to 117°]", "K4": "7 K at 3.38 to 4.03 Å, 2 Ga at 3.44 Å and 5 As (1 at 3.48, 2 at 3.58 and 2 at 3.62 Å)", "K5": "5 As (4 at 3.35 to 3.45 and 1 at 3.93 Å), 6 K at 3.38 to 3.80 Å and 1 Ga at 3.93 Å [distorted KAs₅ trigonal bipyramid]", "K6": "4 As (2 at 3.29, 1 at 3.35 and 1 at 3.82 Å) and 7 K at 3.45 to 4.03 Å", "Ga": "3 As (1 at 2.39, 1 at 2.41 and 1 at 2.46 Å) and 6 K (2 at 3.44, 2 at 3.74 and 2 at 3.80 Å) [GaAs₃ trigonal plane]", "As1, As2 and As3": "1 Ga at 2.39 to 2.46 Å and 10 K at 3.29 to 3.94 Å"}, "lowest_mixture_of_other_formulas": [{"formula": "K3GaAs2", "space_group": "Ibam", "share_of_atoms": 0.6, "formation_energy_eV_per_atom": -0.594, "structure_is_from": "Alexandria"}, {"formula": "K3As", "space_group": "P6_3/mmc", "share_of_atoms": 0.4, "formation_energy_eV_per_atom": -0.468, "structure_is_from": "the Materials Project"}], "energy_above_that_mixture_meV_per_atom": -41}, "structure": {"cell": {"a": 9.707, "b": 5.663, "c": 11.258, "beta": 100.75}, "sites": [["K", "2e", 0.0391, 0.25, 0.0756], ["K", "2e", 0.0563, 0.25, 0.4601], ["K", "2e", 0.365, 0.25, 0.9794], ["K", "2e", 0.3813, 0.25, 0.3271], ["K", "2e", 0.4109, 0.25, 0.6309], ["K", "2e", 0.7556, 0.25, 0.221], ["Ga", "2e", 0.8221, 0.25, 0.7202], ["As", "2e", 0.072, 0.25, 0.7749], ["As", "2e", 0.674, 0.25, 0.8758], ["As", "2e", 0.7123, 0.25, 0.5096]], "relaxed_in": "r²SCAN+rVV10", "before_relaxation": {"source": "a guess, made by putting other elements into another crystal's structure, and relaxing or resizing it with learned potentials", "space_group": "P2_1/m", "cell": {"a": 9.853, "b": 5.718, "c": 11.362, "beta": 100.85}, "sites": [["K", "2e", 0.0295, 0.25, 0.0738], ["K", "2e", 0.0652, 0.25, 0.4714], ["K", "2e", 0.3621, 0.25, 0.9783], ["K", "2e", 0.3783, 0.25, 0.3239], ["K", "2e", 0.4187, 0.25, 0.6299], ["K", "2e", 0.7635, 0.25, 0.2282], ["Ga", "2e", 0.8215, 0.25, 0.7207], ["As", "2e", 0.0687, 0.25, 0.7776], ["As", "2e", 0.6729, 0.25, 0.8752], ["As", "2e", 0.7125, 0.25, 0.5094]]}}, "notes_on_the_results": {"notes": ["No moments survive from a start with parallel spins.", "The band gap is indirect, from the zone-boundary point k = (0.5, 0, 0) to Γ. The least direct gap lies at Γ. Here k is in the reciprocal axes of the conventional cell.", "At its size, the gap in r²SCAN+rVV10 is typically 20 to 40% too narrow, by our tests, and can be under half the real one."], "on_the_method": {"known_error": "On compounds with a large volume per atom in our tests, it missed measured formation enthalpies by 0.06 eV per atom and volumes by 1.7% on average. Its competing phases and elements may have used any of our builds. Put on one zero, their energies agreed within 0.13 meV per atom in nine of ten, but about one magnetic run in fifty ended in another state."}}, "run_times": {"relaxation_and_ground_state": ["The learned potential PET-MAD, first guess at the structure, which DFT may not use (20 atoms): 16 s on 4 vCPUs (Intel Xeon).", "r²SCAN+rVV10 single point, 2 runs (20 atoms): 15 s (18 k-points, spin-polarised) and 16 s (72 k-points) on 16 vCPUs (Intel Xeon).", "r²SCAN+rVV10 relaxation (20 atoms, 32 k-points, 5 steps): 27 s on 16 vCPUs (Intel Xeon).", "r²SCAN+rVV10 single point with band energies, 3 runs (20 atoms, 48 k-points): from 16 s (bands at 9 k-points) to 46 s (bands at 93 k-points) on 16 vCPUs (Intel Xeon), summing to 80 s.", "Together these used 38 vCPU-minutes."]}}